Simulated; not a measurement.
{"formula": "C26H42Si2", "space_group": "P-1", "property": "relaxed structure and formation energy", "method": {"name": "r²SCAN+rVV10", "program": "dft", "known_error": "On molecular and organic crystals with hydrogen in our tests, none with a Hubbard U, it put 14 formation energies 0.1 eV per atom below their measured enthalpies, and made volumes 5% too small, on average. Its competing phases and elements may have used any of our builds. Put on one zero, their energies agreed within 0.13 meV per atom in nine of ten, but about one magnetic run in fifty ended in another state."}, "notes": ["The hull is built from a list of measured and predicted phases of these elements, in the same method. Most of those were relaxed by a learned potential and then loosely by DFT, which in a few left the potential's cell as it was.", "The formation energy leaves out zero-point energy, which matters with so much hydrogen.", "The cohesive energy is relative to free atoms, and not to free molecules.", "An organic compound can lie far above the hull and still keep, since its bonds change only over high barriers.", "The groups are judged by their atoms' distances, and leave out bonds to metals.", "A label such as C1 counts that element's sites, in the structure's order.", "The formation energy is relative to diamond Si, graphite and H₂ molecules.", "Our list of phases has no other structure of this formula, so none was compared.", "In a crystal of molecules, the gap in r²SCAN+rVV10 was typically 35 to 45% narrower than by G₀W₀ in our tests."], "structure": {"cell": {"a": 7.101, "b": 8.608, "c": 11.03, "alpha": 104.39, "beta": 100.37, "gamma": 98.17}, "sites": [["Si", "2i", 0.1344, 0.1353, 0.2911], ["C", "2i", 0.0535, 0.7524, 0.5023], ["C", "2i", 0.057, 0.0497, 0.7825], ["C", "2i", 0.0757, 0.2838, 0.196], ["C", "2i", 0.126, 0.672, 0.8057], ["C", "2i", 0.1364, 0.1996, 0.4682], ["C", "2i", 0.1784, 0.1752, 0.8398], ["C", "2i", 0.2352, 0.4382, 0.2352], ["C", "2i", 0.3133, 0.3327, 0.5468], ["C", "2i", 0.3122, 0.3097, 0.9045], ["C", "2i", 0.3703, 0.0698, 0.2657], ["C", "2i", 0.3796, 0.0291, 0.1242], ["C", "2i", 0.4021, 0.9244, 0.318], ["C", "2i", 0.435, 0.4329, 0.9663], ["H", "2i", 0.0543, 0.7391, 0.4011], ["H", "2i", 0.0697, 0.6355, 0.5209], ["H", "2i", 0.0758, 0.2152, 0.0975], ["H", "2i", 0.131, 0.5916, 0.7131], ["H", "2i", 0.1512, 0.0885, 0.4982], ["H", "2i", 0.1604, 0.6065, 0.8775], ["H", "2i", 0.1826, 0.8431, 0.5606], ["H", "2i", 0.2068, 0.5132, 0.1696], ["H", "2i", 0.2418, 0.7799, 0.8288], ["H", "2i", 0.2393, 0.5135, 0.3316], ["H", "2i", 0.2557, 0.9335, 0.0647], ["H", "2i", 0.3079, 0.4482, 0.5229], ["H", "2i", 0.2966, 0.8142, 0.2596], ["H", "2i", 0.3178, 0.3565, 0.6496], ["H", "2i", 0.379, 0.1352, 0.0868], ["H", "2i", 0.3807, 0.4109, 0.2339], ["H", "2i", 0.3858, 0.944, 0.4169], ["H", "2i", 0.4513, 0.2982, 0.5315], ["H", "2i", 0.4879, 0.175, 0.3198], ["H", "2i", 0.452, 0.1011, 0.6853], ["H", "2i", 0.5124, 0.9834, 0.1108]], "relaxed_in": "r²SCAN+rVV10", "before_relaxation": {"source": "a measured one from the Crystallography Open Database", "space_group": "P-1", "cell": {"a": 7.261, "b": 8.703, "c": 11.485, "alpha": 104.88, "beta": 100.65, "gamma": 98.49}, "sites": [["Si", "2i", 0.1309, 0.1342, 0.2844], ["C", "2i", 0.0531, 0.7616, 0.5161], ["C", "2i", 0.0603, 0.0505, 0.7892], ["C", "2i", 0.0747, 0.2834, 0.1969], ["C", "2i", 0.1233, 0.6749, 0.8056], ["C", "2i", 0.133, 0.1944, 0.4547], ["C", "2i", 0.1792, 0.1738, 0.8433], ["C", "2i", 0.2304, 0.4388, 0.2375], ["C", "2i", 0.3057, 0.3273, 0.5341], ["C", "2i", 0.3146, 0.3113, 0.9073], ["C", "2i", 0.3595, 0.0685, 0.259], ["C", "2i", 0.3627, 0.0192, 0.1218], ["C", "2i", 0.3962, 0.9308, 0.3144], ["C", "2i", 0.4335, 0.4317, 0.9663], ["H", "2i", 0.051, 0.7533, 0.4291], ["H", "2i", 0.0655, 0.6572, 0.5309], ["H", "2i", 0.0742, 0.2288, 0.1088], ["H", "2i", 0.1286, 0.6147, 0.722], ["H", "2i", 0.1467, 0.0958, 0.4823], ["H", "2i", 0.1468, 0.6081, 0.8615], ["H", "2i", 0.1621, 0.8461, 0.5695], ["H", "2i", 0.2035, 0.5044, 0.1811], ["H", "2i", 0.2214, 0.7753, 0.835], ["H", "2i", 0.2316, 0.5014, 0.3219], ["H", "2i", 0.2591, 0.9252, 0.0767], ["H", "2i", 0.2907, 0.4312, 0.5192], ["H", "2i", 0.294, 0.8346, 0.2724], ["H", "2i", 0.3138, 0.3367, 0.6219], ["H", "2i", 0.345, 0.11, 0.088], ["H", "2i", 0.3555, 0.4099, 0.2356], ["H", "2i", 0.3984, 0.9649, 0.403], ["H", "2i", 0.423, 0.2989, 0.5121], ["H", "2i", 0.4672, 0.1638, 0.3024], ["H", "2i", 0.4803, 0.0955, 0.6967], ["H", "2i", 0.486, 0.9908, 0.1126]]}}, "values": {"formation_energy_eV_per_atom": -0.039, "energy_above_hull_meV_per_atom": 172, "cohesive_energy_eV_per_atom": 4.44, "band_gap_eV": 2.6, "gap_is_direct": true, "least_direct_gap_eV": 2.6, "density_g_per_cm3": 1.08, "volume_Å3_per_atom": 9.0, "magnetic_order": "none", "covalent_groups_of_non_metals_per_formula_unit": {"C26H42Si2": 1}, "dimensions_of_bonding": 0, "is_polar": false, "nearest_neighbours_Å": {"C–H": 1.09, "C–C": 1.23, "Si–C": 1.84}, "neighbours": {"Si": "4 C (1 at 1.84 and 3 at 1.89 Å) [SiC₄ tetrahedron, angles 106 to 117°]", "C1, C4, C7, C8, C11 and C12": "3 H at 1.09 to 1.10 Å and 1 C at 1.53 Å", "C2": "1 C at 1.23 Å and 1 Si at 1.84 Å (C–C–Si 175°)", "C3, C5 and C10": "1 H at 1.10 Å, 2 C at 1.53 Å (C–C–C 110 to 111°) and 1 Si at 1.89 Å", "C6, C9 and C13": "2 C at 1.23 to 1.34 Å (178 to 179° apart)", "H1, H2, H3, H4, H5, H6, H7, H8, H9, H10, H11, H12, H13, H14, H15, H16, H17, H18, H19, H20 and H21": "1 C at 1.09 to 1.10 Å"}, "lowest_mixture_of_other_formulas": [{"formula": "CH4", "space_group": "I-43m", "share_of_atoms": 0.75, "formation_energy_eV_per_atom": -0.258, "structure_is_from": "the Materials Project"}, {"formula": "C", "share_of_atoms": 0.193}, {"formula": "SiC", "space_group": "P6_3mc", "share_of_atoms": 0.057, "formation_energy_eV_per_atom": -0.324, "structure_is_from": "the Materials Project"}], "energy_above_that_mixture_meV_per_atom": 172}, "measured": ["Measured at 193 K: a = 7.261 Å, b = 8.703 Å, c = 11.485 Å, α = 104.88°, β = 100.65° and γ = 98.49° (Journal of the American Chemical Society, 2005; COD 4100012). The relaxed volume is 6.6% smaller. In the measured cell, the relaxed fractional coordinates put every atom but H within 0.16 Å of its measured place, and every H within 0.32 Å. A measured place of H is often rough, above all where it was found with X-rays, which hardly see H and put it too near the atom that it is bonded to."], "notes_on_the_results": {"notes": ["DFT reaches this structure both by itself and after a learned potential has taken the relaxation's first steps. No distortion of lower symmetry was looked for, except any that an order of spins or orbitals brings, so the crystal may be unstable against one.", "Its volume ends 7% smaller than in the measured structure from which it began. The calculation leaves out thermal and zero-point expansion.", "The strongest bonds, judged by their lengths, form separate Si₂C₂₆H₄₂ groups, and the shortest contact between those is H–H at 2.13 Å. Between atoms other than H it is C–C at 3.45 Å.", "No moments survive from a start with parallel spins.", "The band gap is direct, at the zone-boundary point k = (0.5, 0, 0). Here k is in the reciprocal axes of the conventional cell."]}, "run_times": {"relaxation_and_ground_state": ["The learned potential PET-MAD, first guess at the structure, which DFT may not use (70 atoms): 50 s on 4 vCPUs (AMD EPYC).", "r²SCAN+rVV10 single point, 2 runs (70 atoms, 18 k-points, spin-polarised): 9 to 10 s each on 16 vCPUs (AMD EPYC).", "r²SCAN+rVV10 relaxation, 4 runs (70 atoms): from 10 s (18 k-points, 2 steps) to 34 s (72 k-points, 2 steps) on 16 vCPUs, summing to 79 s.", "r²SCAN+rVV10 single point with band energies, 3 runs (70 atoms, 18 k-points): from 9 s (bands at 30 k-points) to 15 s (bands at 81 k-points) on 16 vCPUs (AMD EPYC), summing to 36 s.", "Together these used 39 vCPU-minutes."]}}